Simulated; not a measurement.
{"formula": "Zr2Pt9Sb", "space_group": "P4/mmm", "property": "orbital make-up of the electronic states", "method": {"name": "r²SCAN, with Löwdin's projections of the states", "program": "our DFT code", "known_error": "In our tests on 61 crystals, our DFT code and VASP agreed within 0.05 eV on a centre and 1 point on a share nine times in ten, but another choice of orbitals often changes a share by 10 to 60% of itself, and typically moves a centre by 0.1 eV, or by 0.3 for an early metal's d and 0.7 for a metal's p."}, "notes": ["Our DFT code projects the states on free atoms' orbitals, made orthogonal by Löwdin's method, and our own script averages over energy, so counts and shares are approximate.", "A shell's centre is the mean energy of the middle 80% of its filled states, over all its element's atoms, and its marks are the means around their 10% and 90% points. Its count includes its share of the bonds, so a formally empty shell has one too.", "Energies are from the Fermi level, and states are counted down to −12 eV, or −17 for Zr 4d, Sb 5s and Sb 5p. A shell may have gaps between its marks, so its centre is a mean and needn't be a level. Weight in a distant band can pull a mark far out, and the centre too.", "Densities of states are of both spins, and are converged to about 5%, except beside narrow peaks and in dips. Those at the Fermi level are averaged over about 0.1 eV, so beside a steep edge they take in its tail.", "The rest of the states lies in shells that aren't named, such as most elements' outer s, or in no orbital, as between the atoms. Most metals' empty p shells aren't projected on, so their neighbours' counts and shares take in part of that weight.", "These states are calculated without spin–orbit coupling, which would split Pt 5d and Sb 5p."], "structure": {"cell": {"a": 4.026, "c": 12.156}, "sites": [["Zr", "2g", 0, 0, 0.3348], ["Pt", "1c", 0.5, 0.5, 0], ["Pt", "2e", 0, 0.5, 0.5], ["Pt", "2h", 0.5, 0.5, 0.3348], ["Pt", "4i", 0, 0.5, 0.1725], ["Sb", "1a", 0, 0, 0]], "relaxed_in": "r²SCAN", "starting_structure": "a calculated one from the Alexandria database"}, "values": {"filled_shells": {"Zr 4d": {"electrons_per_atom": 2.9, "centre_eV": -4.26, "lower_mark_eV": -6.7, "upper_mark_eV": -1.7}, "Pt 5d": {"electrons_per_atom": 9.0, "centre_eV": -3.92, "lower_mark_eV": -6.2, "upper_mark_eV": -1.6}, "Sb 5s": {"electrons_per_atom": 1.7, "centre_eV": -10.64, "lower_mark_eV": -12.6, "upper_mark_eV": -2.7}, "Sb 5p": {"electrons_per_atom": 3.2, "centre_eV": -5.74, "lower_mark_eV": -8.2, "upper_mark_eV": -1.3}}, "states_at_the_fermi_level_per_eV_per_atom": 0.3, "mean_states_per_eV_per_atom_in_ranges_from_the_fermi_level": {"−1.5 to 0 eV": 0.47, "−0.3 to 0 eV": 0.2, "0 to 0.3 eV": 0.56, "0 to 1.5 eV": 0.67}, "shares_at_the_fermi_level_percent": {"Pt 5d": 55, "Sb 5p": 24, "Zr 4d": 11, "Sb 5s": 1, "the rest": 8}, "states_at_the_fermi_level_per_eV_per_atom_of_its_element": {"Zr 4d": 0.2, "Pt 5d": 0.22, "Sb 5s": 0.043, "Sb 5p": 0.87}}, "ground_state": {"method": "r²SCAN", "program": "our DFT code", "energy_above_hull_meV_per_atom": 50, "magnetic_order": "none"}, "notes_on_the_results": {"notes": ["Within 1.5 eV of the Fermi level the density of states, per eV and atom and averaged over about 0.1 eV, is highest (1.20) at the upper end of that range. Within 1.5 eV of the Fermi level it is lowest (0.19) at −0.20 eV."]}, "run_times": {"this_property": ["Our DFT code, r²SCAN single point with density of states (12 atoms, 243 k-points, 1,536-point k-mesh for the density of states): 18 s on 16 vCPUs (AMD EPYC)."]}}